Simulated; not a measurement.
{"formula": "SrCa2BN3", "space_group": "P4/mmm", "property": "Seebeck coefficient against doping and temperature", "of": {"carriers": "holes"}, "method": {"name": "Boltzmann equation at a constant relaxation time, on r²SCAN's bands with spin–orbit coupling", "program": "The DFT code and BoltzTraP2 26.3.1", "known_error": "In our tests on 18 doped crystals with gaps under 1 eV in r²SCAN, it missed 76 measured coefficients by 24 μV/K in the median, and nine in ten by under 100. Our checks add no k-points between the lines that a note describes, so a value can occasionally be off by several times what they show, above all where many bands cross near an edge, as in a supercell."}, "notes": ["The undoped values hang on the gap, and the coefficient above all on the assumption that electrons and holes have the same relaxation time. At 300 K they hold only for a perfect crystal, since a real one's defects can outnumber so few carriers.", "Each mass is that of one parabolic band with as many holes and the same conductivity or Seebeck coefficient. Those are of the holes alone, and count the undoped crystal's own among them.", "While one sign of carrier conducts, the coefficient depends on how the relaxation time changes with energy, and not on its length. The second set of values has scattering in proportion to the density of states, which in doped crystals missed measurements by more, nearly always falling short, and sometimes had the wrong sign.", "The highest power factor is sought among the dopings of 10¹⁷ to 10²¹ per cm³ that give the coefficient the carriers' own sign, and leave the Fermi level within 0.5 eV of the gap.", "Doping only moves the Fermi level in the static crystal's bands, which is crude at 10²¹ per cm³. Phonon drag and polarons are left out, and whether the crystal can be so doped or so heated isn't calculated."], "caution": "Some of these results are doubtful; see the notes after them.", "structure": {"cell": {"a": 3.679, "c": 8.175}, "sites": [["Sr", "1a", 0, 0, 0], ["Ca", "2h", 0.5, 0.5, 0.2771], ["B", "1b", 0, 0, 0.5], ["N", "1c", 0.5, 0.5, 0], ["N", "2g", 0, 0, 0.3351]], "relaxed_in": "r²SCAN", "starting_structure": "a calculated one, made by putting other elements into a structure from the Materials Project or the Crystallography Open Database and relaxing it with the learned potential PET-OMat"}, "values": {"net_doping_per_cm3": [1e+18, 1e+19, 1e+20, 1e+21], "seebeck_coefficient_microvolt_per_K": {"300 K": [557, 360, 179, 41], "600 K": [223, 438, 254, 80], "900 K": [-45, 216, 291, 112]}, "seebeck_coefficient_with_scattering_by_density_of_states_microvolt_per_K": {"300 K": [509, 312, 135, 31], "600 K": [-303, 334, 218, 59], "900 K": [-270, -184, 227, 82]}, "seebeck_coefficient_by_axis_microvolt_per_K": {"a": {"300 K": [557, 360, 179, 41], "600 K": [356, 443, 254, 80], "900 K": [80, 306, 293, 112]}, "c": {"300 K": [484, 296, 123, 31], "600 K": [-559, -530, 155, 82], "900 K": [-385, -445, -435, 154]}}, "conductivity_over_relaxation_time_1e18_per_ohm_m_s": {"300 K": [0.034, 0.34, 3.2, 29], "600 K": [0.062, 0.31, 3.1, 28], "900 K": [0.46, 0.5, 2.9, 26]}, "conductivity_over_relaxation_time_by_axis_1e18_per_ohm_m_s": {"a": {"300 K": [0.051, 0.5, 4.8, 43], "600 K": [0.079, 0.47, 4.6, 42], "900 K": [0.51, 0.66, 4.4, 39]}, "c": {"300 K": [0.00015, 0.0014, 0.0099, 0.037], "600 K": [0.027, 0.0043, 0.0072, 0.038], "900 K": [0.37, 0.18, 0.026, 0.045]}}, "undoped_seebeck_coefficient_microvolt_per_K": {"300 K": -245, "600 K": -119, "900 K": -76}, "undoped_seebeck_coefficient_with_scattering_by_density_of_states_microvolt_per_K": {"300 K": -740, "600 K": -392, "900 K": -272}, "undoped_seebeck_coefficient_by_axis_microvolt_per_K": {"a": {"300 K": 17, "600 K": 38, "900 K": 45}, "c": {"300 K": -884, "600 K": -502, "900 K": -377}}, "undoped_conductivity_over_relaxation_time_1e18_per_ohm_m_s": {"300 K": 0.00027, "600 K": 0.062, "900 K": 0.47}, "undoped_conductivity_over_relaxation_time_by_axis_1e18_per_ohm_m_s": {"a": {"300 K": 0.00028, "600 K": 0.066, "900 K": 0.51}, "c": {"300 K": 0.00023, "600 K": 0.054, "900 K": 0.41}}, "undoped_carriers_of_each_sign_per_cm3": {"300 K": 2600000000000000.0, "600 K": 6.5e+17, "900 K": 5.3e+18}, "fermi_level_below_the_valence_band_top_eV": {"300 K": [-0.11, -0.04, 0.03, 0.2], "600 K": [-0.25, -0.14, -0.02, 0.2], "900 K": [-0.31, -0.25, -0.08, 0.18]}, "conductivity_mass_in_electron_masses": {"300 K": [0.83, 0.84, 0.88, 0.98], "600 K": [0.91, 0.91, 0.92, 1.0], "900 K": [0.96, 0.96, 0.97, 1.1]}, "seebeck_mass_in_electron_masses": {"300 K": [1.6, 1.6, 1.7, 1.4], "600 K": [1.6, 1.6, 1.6, 1.4], "900 K": [1.5, 1.5, 1.5, 1.4]}, "highest_power_factor_over_relaxation_time_1e10_W_per_m_K2_s": {"300 K": 11, "600 K": 25, "900 K": 37}, "doping_at_that_power_factor_per_cm3": {"300 K": 2e+20, "600 K": 3e+20, "900 K": 5e+20}, "seebeck_coefficient_at_that_power_factor_microvolt_per_K": {"300 K": 129, "600 K": 160, "900 K": 167}, "gap_of_these_bands_eV": 0.46}, "ground_state": {"method": "r²SCAN", "program": "dft", "energy_above_hull_meV_per_atom": 44, "magnetic_order": "none"}, "notes_on_the_results": {"notes": ["The undoped crystal's own electrons and holes change the coefficient by 10 μV/K or more up to 10¹⁹ per cm³ at 600 K and up to 10¹⁹ at 900 K, and the second set's often at heavier doping and lower temperature too. Those values, of which some even have their sign reversed, hang on the gap, and on giving electrons and holes the same relaxation time. r²SCAN usually makes a gap too narrow. HSE06 gives these bands a gap of 0.87 eV.", "The bands have a gap of 0.46 eV, against a gap of 0.49 eV without spin–orbit coupling.", "Within 0.3 eV of their top, the valence bands have maxima at Z (one valley) and at Z (one valley, 0.06 eV lower). Valleys with a barrier of under 15 meV between them count as one. Where two bands cross, the interpolation can make the crossing look like a valley.", "The sums count the calculated bands' states within 1.2 eV of the band edges, with BoltzTraP2's limit on the Fermi function's argument (fd._FD_XMAX) set to 60. For the second set, our script finds the mean squared velocity at each energy in bins of 0.005 meV, on up to eight randomly shifted k-meshes.", "BoltzTraP2 interpolated the bands from 263 k-points that symmetry leaves distinct, and misses further points near the edges by about 1 meV. The crystal's lattice planes lie up to 8.2 Å apart, so each k-point near a band edge was put on a line of 12 across the zone, at right angles to those planes. As a check, the sums were repeated with lines of half as many, and with a Fourier series that is smoother from one line to the next, each time with other random shifts. That changes the given tables of Seebeck coefficients and conductivities by 1% or less, with a coefficient's size taken as at least 86 μV/K and at most 500.", "The values without an axis are for grains of all orientations side by side. It can conduct under 5% as well along c as it does at best, so the coefficient there is of little use, and a few carriers of the other sign can set it.", "The remaining notes are on the crystal's structure and ground state.", "In r²SCAN, a gap as narrow as this crystal's is often half the real one, or less."]}, "run_times": {"this_property": ["r²SCAN+SOC single point with band energies, 3 runs (7 atoms, 192 k-points): from 6 s (bands at 50 k-points) to 15 s (bands at 56 k-points) on 16 vCPUs, summing to 31 s.", "r²SCAN+SOC single point with band energies (7 atoms, 192 k-points, bands at 135 k-points): 34 s on 4 vCPUs (Intel Xeon).", "BoltzTraP2, band interpolation and Boltzmann transport, 3 runs (7 atoms, 5 bands): from 7 s to 11 s (both of those: 263 irreducible k-points) on 4 vCPUs (AMD EPYC), summing to 27 s.", "BoltzTraP2, band interpolation and search for valleys (7 atoms, 5 bands, 134 irreducible k-points): 2 s on 4 vCPUs (AMD EPYC).", "Together these used 12 vCPU-minutes."]}}